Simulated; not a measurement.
{"subject": "Diffusion of one Fe adatom at a B step (with a triangular microfacet) of Ir(111)", "series": ["Adatoms at a B step (with a triangular microfacet) of Ir(111), in which the adatom changes", "Fe adatoms at a B step (with a triangular microfacet) of metals' close-packed faces, in which the substrate's metal changes"], "substrate": "The cell has Ir₉₆ and one adatom, in 10.84 × 12.72 Å at 90°, and is 24.9 Å high. It was cut from the fcc crystal (a = 3.834 Å in r²SCAN+rVV10), with close-packed rows along x, and its lowest 48 atoms are held. The slab is the vicinal (3 3 2) face, whose straight steps have no kinks and lie only five or six rows apart. The clean slab was relaxed in each semilocal method, also from one random shake, which found nothing lower by over 0.02 eV. No other reconstruction was tried, whatever the real face does.", "method": {"r²SCAN+rVV10": "Plane-wave PAW in the DFT code, with a cutoff of 570 eV (the middle of a smooth one), 3 × 3 k-points centred on Γ, Gaussian smearing of 0.15 eV extrapolated to zero, and a dipole correction. Spin is collinear, with a free moment. Each site and saddle is converged to 0.03 eV/Å on DFT's own forces, and each saddle's DFT curvature along its path is negative or nearly zero, unless a doubt says otherwise. Forces had an SCF tolerance of 1e-6 eV an atom, which is looser than the default. Each energy had the default, and the program's search for lower electronic states.", "PBEsol": "Converged in the same way at its own lattice constant (-0.1%), with a cutoff of 420 eV. Its points began at r²SCAN+rVV10's, and it had no search of its own for other sites or paths.", "RPBE": "Converged in the same way at its own lattice constant (+1.4%), with a cutoff of 420 eV. Its points began at r²SCAN+rVV10's, and it had no search of its own for other sites or paths.", "search": "The learned potential PET-OMat-S v1.0.0, corrected to this case's 38 r²SCAN+rVV10 points, proposed the structures. From 19 unlike places it found 8 sites and traced 5 paths between sites, and 3 exchanges with one surface atom, of which DFT followed the lowest if it came within about 0.6 eV of the hops. Every energy here is DFT's, but which sites a saddle joins, and the stability of each point in other directions, rest on that corrected potential.", "left_out": "The energies have no zero-point or thermal part, and no spin–orbit coupling. The cell is neutral, and the surface has no defects but those named."}, "known_errors": ["Against 5 measured barriers along steps, r²SCAN+rVV10's median error is 35% (0.27 eV), and against 10 measured Ehrlich–Schwoebel barriers it is 0.15 eV (120% of their mean size), with 0.68 eV the worst. PBEsol's are 39% and 136%, and RPBE's 30% and 98%. Always guessing the median measured value would err by 18% and 0.05 eV (44%), so both miss our marks. It was noticed afterwards that one measured descent probably counts from a trap at the step's brink. Counted so, r²SCAN+rVV10's median error falls to 0.10 eV (85%), which still misses. Real steps have kinks, at which descent can be easier. On flat faces, mostly of metals, r²SCAN+rVV10's barriers have a median error of 26% against 87 measurements, which misses our mark of 20%.", "Against 26 measured adsorption energies of metal atoms, nearly all on metals, r²SCAN+rVV10's median error is 26% (0.53 eV; always guessing the measured median gives 15%), and it binds too strongly in 21. That misses our mark of 10%.", "A harder search from other starts, begun on another potential, was made for 7 random cases of this sort (1 slower one had not ended, and may do worse). It changed none of 27 barriers by over 0.03 eV, and 1 more had a value in only one of the searches. Rearranged structures are only met by chance, and it met one over 0.1 eV below the usual search's lowest in none of those cases.", "In 4 random cases at steps, one more layer with a finer k-mesh and more vacuum changed barriers by a mean of 0.02 eV (4% of their mean size) and at most 0.05 eV, and adsorption energies by a mean of 0.01 eV (1% or less of their mean size) and at most 0.01 eV. It changed one case's Ehrlich–Schwoebel barriers by more, from +0.09 to -0.06 eV by a hop, and from -0.07 to -0.16 by exchange. Wider terraces weren't tried. "], "meanings": "An adsorption energy is from the clean slab and the free atom, and is negative where the atom binds. The terrace's hop runs along the step, between the first and second rows behind the edge's own. A barrier for descending counts from the lowest site at the brink, or from the terrace's if the brink has none. An Ehrlich–Schwoebel barrier is the descent's saddle less that of the terrace's hop. In an exchange the adatom takes the place of an atom of the edge, and pushes it out to the step's foot. Exchange on the terrace and along the foot isn't covered, though on some (100) faces it is the terrace's easier move.", "doubts": ["Some of these results are doubtful; see the notes after them."], "energies_eV": {"barrier for hopping on the terrace": {"r²SCAN+rVV10": 0.26, "PBEsol": 0.278, "RPBE": 0.24}, "barrier for hopping along the step's foot": {"r²SCAN+rVV10": 0.63, "PBEsol": 0.583, "RPBE": 0.521}, "barrier for descending by a hop": {"r²SCAN+rVV10": 0.523, "PBEsol": 0.448, "RPBE": 0.391}, "Ehrlich–Schwoebel barrier, by a hop": {"r²SCAN+rVV10": 0.32, "PBEsol": 0.215, "RPBE": 0.194}, "barrier for descending by exchange": {"r²SCAN+rVV10": 0.775, "PBEsol": 0.784, "RPBE": 0.758}, "Ehrlich–Schwoebel barrier, by exchange": {"r²SCAN+rVV10": 0.573, "PBEsol": 0.551, "RPBE": 0.561}, "energy at the step's foot, from the terrace": {"r²SCAN+rVV10": -0.843, "PBEsol": -0.819, "RPBE": -0.645}, "adsorption energy at the step's foot": {"r²SCAN+rVV10": -5.408, "PBEsol": -5.755, "RPBE": -4.492}}, "agreement_between_methods": ["The barrier for hopping along the step's foot spans 0.109 eV among these 3 methods, or 19% of their mean size.", "The adsorption energy at the step's foot spans 1.263 eV among these 3 methods, or 24% of their mean size.", "Of descent by a hop and descent by exchange, descent by a hop is lower in r²SCAN+rVV10, PBEsol and RPBE.", "They agree on the sign of each energy that more than one of them gives."], "rates_per_second": {"about": "At 25, 100, 250 and 400 °C, for crossing one copy of that saddle from the site that its barrier counts from, by transition-state theory with no tunnelling or recrossing. Every method takes r²SCAN+rVV10's prefactors, which treat the adatom alone, on a held slab, as a quantum harmonic oscillator. The prefactors haven't been checked against measurements, and an error of 0.1 eV in a barrier changes a rate 49-fold at 25 °C and 5.6-fold at 400 °C.", "hopping on the terrace": {"prefactor": "3.0e12, 3.0e12, 3.0e12, 3.0e12 (from vibrations of 3.7, 3.9 and 7.4 THz at the site, and 4.9 and 7.3 THz across the saddle)", "r²SCAN+rVV10": "1.2e8, 9.1e8, 9.3e9, 3.4e10", "PBEsol": "6.0e7, 5.2e8, 6.2e9, 2.5e10", "RPBE": "2.6e8, 1.7e9, 1.4e10, 4.7e10", "fastest_over_slowest": "4.4, 3.3, 2.3, 1.9"}, "hopping along the step's foot": {"prefactor": "2.7e12, 2.7e12, 2.7e12, 2.7e12 (from vibrations of 3.3, 5.0 and 7.1 THz at the site, and 6.0 and 7.3 THz across the saddle)", "r²SCAN+rVV10": "6.0e1, 8.3e3, 2.3e6, 5.2e7", "PBEsol": "3.8e2, 3.6e4, 6.5e6, 1.2e8", "RPBE": "4.2e3, 2.5e5, 2.6e7, 3.4e8", "fastest_over_slowest": "70, 30, 11, 6.5"}, "descending by a hop": {"prefactor": "2.6e12, 2.6e12, 2.6e12, 2.6e12 (from vibrations of 3.4, 3.9 and 7.3 THz at the site, and 5.1 and 7.5 THz across the saddle)", "r²SCAN+rVV10": "3.8e3, 2.3e5, 2.4e7, 3.2e8", "PBEsol": "7.0e4, 2.3e6, 1.3e8, 1.2e9", "RPBE": "6.5e5, 1.4e7, 4.5e8, 3.1e9", "fastest_over_slowest": "1.7e2, 61, 19, 9.7"}, "descending by exchange": {"prefactor": "3.0e12, 3.0e12, 3.0e12, 3.0e12 (assumed to be that for hopping on the terrace, so these rates may be tenfold off or more)", "r²SCAN+rVV10": "2.4e-1, 1.0e2, 1.0e5, 4.7e6", "PBEsol": "1.7e-1, 7.7e1, 8.3e4, 4.0e6", "RPBE": "4.6e-1, 1.7e2, 1.5e5, 6.3e6", "fastest_over_slowest": "2.8, 2.2, 1.8, 1.6"}}, "sites_and_saddles_in_r²SCAN+rVV10": {"terrace site": {"nearest_neighbours_A": "2 Ir at 2.42, 1 Ir at 2.43", "distance_beyond_the_edge's_row_A": -3.81, "height_over_the_edge's_row_A": 1.89, "most_displaced_atom_of_the_slab": "Ir, by 0.08 Å", "adatom's_Bader_charge_e": 0.68, "adatom's_Hirshfeld_moment_muB": 3.56, "cell's_moment_muB": 3.73, "change_in_the_work_function_eV": -0.55, "atoms_around_the_adatom_A": "Fe 0.00 0.00 0.00; Ir -1.41 -0.45 -1.91; Ir 1.41 -0.45 -1.91; Ir 0.00 1.91 -1.50; Ir 0.00 -2.75 -2.35; Ir -2.72 1.87 -1.55; Ir 2.72 1.87 -1.55; Ir 0.00 0.71 -3.96"}, "saddle on the terrace": {"energy_over_the_terrace_site_eV": 0.26, "nearest_neighbours_A": "2 Ir at 2.36", "distance_beyond_the_edge's_row_A": -3.38, "height_over_the_edge's_row_A": 1.93, "most_displaced_atom_of_the_slab": "Ir, by 0.09 Å", "adatom's_Bader_charge_e": 0.66, "adatom's_Hirshfeld_moment_muB": 3.52, "cell's_moment_muB": 3.68, "change_in_the_work_function_eV": -0.58, "adatom's_rough_share_of_the_motion_along_the_path": 0.96, "atoms_around_the_adatom_A": "Fe 0.00 0.00 0.00; Ir -0.74 1.52 -1.65; Ir 0.70 -0.91 -2.06; Ir 1.99 1.42 -1.62; Ir -2.05 -0.84 -2.02; Ir 0.66 3.69 -1.31; Ir 3.38 -0.84 -2.07; Ir -0.71 -3.17 -2.47; Ir -3.44 1.45 -1.67; Ir -0.71 0.29 -4.08"}, "site at the brink": {"energy_over_the_terrace_site_eV": 0.058, "nearest_neighbours_A": "2 Ir at 2.42, 1 Ir at 2.44", "distance_beyond_the_edge's_row_A": -1.51, "height_over_the_edge's_row_A": 1.88, "most_displaced_atom_of_the_slab": "Ir, by 0.08 Å", "adatom's_Bader_charge_e": 0.66, "adatom's_Hirshfeld_moment_muB": 3.55, "cell's_moment_muB": 4.07, "change_in_the_work_function_eV": -0.57, "atoms_around_the_adatom_A": "Fe 0.00 0.00 0.00; Ir -1.42 -0.45 -1.91; Ir 1.42 -0.45 -1.91; Ir 0.00 1.87 -1.57; Ir 0.00 -2.70 -2.33; Ir -2.72 1.82 -1.58; Ir 2.72 1.82 -1.58; Ir 0.00 0.77 -3.95"}, "saddle of the descent by a hop": {"energy_over_the_terrace_site_eV": 0.58, "nearest_neighbours_A": "2 Ir at 2.33", "distance_beyond_the_edge's_row_A": 0.95, "height_over_the_edge's_row_A": 1.62, "most_displaced_atom_of_the_slab": "Ir, by 0.10 Å", "adatom's_Bader_charge_e": 0.57, "adatom's_Hirshfeld_moment_muB": 3.66, "cell's_moment_muB": 4.17, "change_in_the_work_function_eV": -0.49, "adatom's_rough_share_of_the_motion_along_the_path": 0.99, "atoms_around_the_adatom_A": "Fe 0.00 0.00 0.00; Ir 1.44 -0.63 -1.72; Ir -1.44 -0.63 -1.72; Ir 0.00 -2.86 -2.11; Ir 0.00 0.66 -3.61; Ir 4.07 -0.65 -1.77; Ir -4.07 -0.65 -1.77; Ir 2.72 -2.89 -2.12; Ir -2.72 -2.89 -2.12"}, "saddle of the descent by exchange": {"energy_over_the_terrace_site_eV": 0.833, "nearest_neighbours_A": "1 Ir at 2.32, 2 Ir at 2.43", "distance_beyond_the_edge's_row_A": -0.82, "height_over_the_edge's_row_A": 1.34, "most_displaced_atom_of_the_slab": "Ir, by 1.05 Å, with its neighbours 1 Fe at 2.32, 2 Ir at 2.53, 1 Ir at 2.79, 1 Ir at 2.80 Å", "adatom's_Bader_charge_e": 0.69, "adatom's_Hirshfeld_moment_muB": 3.5, "cell's_moment_muB": 4.41, "change_in_the_work_function_eV": -0.29, "adatom's_rough_share_of_the_motion_along_the_path": 0.39, "atoms_around_the_adatom_A": "Fe 0.00 0.00 0.00; Ir 0.00 2.08 -1.03; Ir 1.42 -1.24 -1.53; Ir -1.42 -1.24 -1.53; Ir 2.61 1.09 -1.16; Ir -2.61 1.09 -1.16; Ir 0.00 0.00 -3.50; Ir 0.00 -3.46 -1.93; Ir 1.40 2.35 -3.12; Ir -1.40 2.35 -3.12"}, "site at the step's foot": {"energy_over_the_terrace_site_eV": -0.843, "nearest_neighbours_A": "1 Ir at 2.44, 2 Ir at 2.61, 2 Ir at 2.63", "distance_beyond_the_edge's_row_A": 2.31, "height_over_the_edge's_row_A": -0.11, "most_displaced_atom_of_the_slab": "Ir, by 0.10 Å", "adatom's_Bader_charge_e": 0.73, "adatom's_Hirshfeld_moment_muB": 3.5, "cell's_moment_muB": 4.22, "change_in_the_work_function_eV": -0.15, "atoms_around_the_adatom_A": "Fe 0.00 0.00 0.00; Ir 0.00 -1.01 -2.22; Ir -1.36 1.32 -1.79; Ir 1.36 1.32 -1.79; Ir -1.35 -2.24 -0.27; Ir 1.35 -2.24 -0.27; Ir -2.73 -0.97 -2.15; Ir 2.73 -0.97 -2.15; Ir 0.00 3.62 -1.43"}, "saddle along the step's foot": {"energy_over_the_terrace_site_eV": -0.213, "nearest_neighbours_A": "1 Ir at 2.36, 1 Ir at 2.37, 2 Ir at 2.70", "distance_beyond_the_edge's_row_A": 2.27, "height_over_the_edge's_row_A": -0.07, "most_displaced_atom_of_the_slab": "Ir, by 0.11 Å", "adatom's_Bader_charge_e": 0.76, "adatom's_Hirshfeld_moment_muB": 3.67, "cell's_moment_muB": 4.29, "change_in_the_work_function_eV": -0.19, "adatom's_rough_share_of_the_motion_along_the_path": 0.98, "atoms_around_the_adatom_A": "Fe 0.00 0.00 0.00; Ir 0.00 -2.34 -0.27; Ir 0.00 1.45 -1.87; Ir 1.37 -0.92 -2.14; Ir -1.37 -0.92 -2.14; Ir 2.72 -2.26 -0.29; Ir -2.72 -2.26 -0.29; Ir 2.72 1.39 -1.87; Ir -2.72 1.39 -1.87; Ir 1.37 3.67 -1.48; Ir -1.37 3.67 -1.48"}}, "clean_surface": {"work_function_eV": {"r²SCAN+rVV10": 5.41, "PBEsol": 5.41, "RPBE": 5.15}}, "free_atom": {"moment_muB": {"r²SCAN+rVV10": 4.0, "PBEsol": 4.0, "RPBE": 4.0}}, "notes_on_the_results": {"doubts": ["For the clean slab, the program warned in r²SCAN+rVV10 that it couldn't rule out a lower magnetic state."]}, "run_times": ["r²SCAN+rVV10 relaxation of a bulk metal in the DFT code (1 atoms): 12 s on 8 vCPUs (AMD EPYC).", "r²SCAN+rVV10 relaxation of a clean slab (96 atoms): 2,454 s on 16 vCPUs (AMD EPYC).", "search for sites and paths on the learned potential PET-OMat-S v1.0.0 (97 atoms): 163 s on 8 vCPUs (AMD EPYC).", "r²SCAN+rVV10 single points that steer the search in the DFT code, 10 runs (97 atoms): 17 to 34 s each on one H100.", "search for sites and paths on the learned potential PET-OMat-S v1.0.0, corrected to the DFT points so far, 3 runs (97 atoms): 151 to 312 s each on 8 vCPUs (AMD EPYC, Intel Xeon).", "r²SCAN+rVV10 points that settle a minimum, and its search for lower states, in the DFT code, 3 runs (97 atoms): 65 to 98 s each on one H100.", "r²SCAN+rVV10 points that settle a saddle, and its search for lower states, in the DFT code, 4 runs (97 atoms): 100 to 135 s each on one H100.", "r²SCAN+rVV10 single point of a clean slab, with the search for lower states, in the DFT code (96 atoms): 2,422 s on 16 vCPUs (AMD EPYC).", "r²SCAN+rVV10 states of a free atom in the DFT code (1 atoms): 213 s on 8 vCPUs (AMD EPYC).", "r²SCAN+rVV10 single points for the adatom's vibrations in the DFT code, 6 runs (97 atoms): 62 to 78 s each on one H100.", "PBEsol relaxation of a bulk metal in the DFT code (1 atoms): 8 s on 8 vCPUs (AMD EPYC).", "PBEsol relaxation of a clean slab, 2 runs (96 atoms): 67 to 348 s each on 16 vCPUs (AMD EPYC).", "PBEsol single point of a clean slab, with the search for lower states, in the DFT code (96 atoms): 370 s on 16 vCPUs (AMD EPYC).", "PBEsol states of a free atom in the DFT code (1 atoms): 20 s on 8 vCPUs (AMD EPYC).", "PBEsol points that settle a minimum, and its search for lower states, in the DFT code, 3 runs (97 atoms): 32 to 40 s each on one H100.", "PBEsol points that settle a saddle, and its search for lower states, in the DFT code, 4 runs (97 atoms): 39 to 100 s each on one H100.", "RPBE relaxation of a bulk metal in the DFT code (1 atoms): 9 s on 8 vCPUs (AMD EPYC).", "RPBE relaxation of a clean slab, 2 runs (96 atoms): 52 to 372 s each on 16 vCPUs (AMD EPYC).", "RPBE single point of a clean slab, with the search for lower states, in the DFT code (96 atoms): 360 s on 16 vCPUs (AMD EPYC).", "RPBE states of a free atom in the DFT code (1 atoms): 76 s on 8 vCPUs (AMD EPYC).", "RPBE points that settle a minimum, and its search for lower states, in the DFT code, 3 runs (97 atoms): 37 to 42 s each on one H100.", "RPBE points that settle a saddle, and its search for lower states, in the DFT code, 4 runs (97 atoms): 36 to 60 s each on one H100."]}